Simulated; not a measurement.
{"formula": "Li3LaI6", "space_group": "C2", "property": "refractive index and optical absorption", "method": {"name": "r²SCAN+rVV10 by independent particles, moved to HSE06's gap, without excitons, local fields, phonons or spin–orbit coupling", "program": "dft", "known_error": "In our tests on 54 crystals with direct gaps over 1.2 eV, it missed the refractive index measured below the gap by 3% on average, while Abbe numbers were about a quarter too high, and absorption near the edge was often only half the measured."}, "notes": ["If p, d or f levels of I form a band edge, spin–orbit coupling mixes them, which can brighten a weak or forbidden transition, though not one that parity forbids. r²SCAN+rVV10 misplaces the f levels of La, so the transitions from or to them are unreliable.", "The onsets rest on HSE06's gap, which is too narrow in such halides, and leave out excitons, which lower a real edge and so take back part of that error. In our tests on five, that gap lay from 1.5 eV under the measured edge of absorption to 0.3 above it.", "The remaining notes are on the crystal's structure and ground state.", "The gap of a halide in r²SCAN+rVV10 is typically 25 to 35% too narrow, by our tests.", "With spin–orbit coupling a gap in r²SCAN+rVV10 is usually too narrow, so it needn't be nearer the real one than the gap without."], "caution": "Some of these results are doubtful; see the notes after them.", "structure": {"cell": {"a": 7.498, "b": 13.097, "c": 7.444, "beta": 109.73}, "sites": [["Li", "2a", 0, 0, 0], ["Li", "2a", 0, 0.3433, 0], ["Li", "2b", 0, 0.5095, 0.5], ["La", "2a", 0, 0.6691, 0], ["I", "4c", 0.2367, 0.1622, 0.2532], ["I", "4c", 0.2493, 0.4942, 0.2576], ["I", "4c", 0.2408, 0.3433, 0.7541]], "relaxed_in": "r²SCAN+rVV10", "starting_structure": "a calculated one, made by putting other elements into a structure from the Materials Project or the Crystallography Open Database and relaxing it with the learned potential PET-OMat"}, "values": {"refractive_index_at_long_wavelengths": 2.03, "electronic_permittivity": 4.12, "refractive_index_at_589_nm": 2.1, "refractive_index_at_589_nm_by_polarisation": {"perpendicular to the ab plane": 2.09, "along a": 2.11, "along b": 2.12}, "birefringence_at_long_wavelengths": 0.022, "birefringence_at_589_nm": 0.026, "abbe_number": 19, "onset_of_direct_absorption_at_1_per_μm_eV": 4.22, "onset_above_band_gap_eV": 0.17, "onset_of_direct_absorption_at_10_per_μm_eV": 4.37, "direct_absorption_at_589_nm_per_μm": 0, "efficiency_of_an_ideal_solar_cell_0.5_μm_thick_by_direct_absorption_percent": 0.0}, "ground_state": {"method": "r²SCAN+rVV10", "program": "dft", "energy_above_hull_meV_per_atom": 34, "magnetic_order": "none"}, "notes_on_the_results": {"notes": ["Every transition is moved up by 0.58 eV, which makes the least direct gap 4.12 eV, as in HSE06. The band gap in HSE06 is 4.05 eV, and without phonons nothing is absorbed between the two.", "The transition across r²SCAN+rVV10's least direct gap, at Γ, is forbidden or nearly so: its Kane energy 2|p|²/m is under 0.01 eV. The first transition at that point whose mean Kane energy is 1 eV or more lies 0.69 eV higher.", "The polarisations' onsets lie close together: their spread, from where one reaches 1 per μm to where all do, is 0.04 eV.", "Up to 11 eV, the mean ε₂, smoothed by 0.1 eV, has peaks of 5.1 at 5.2 eV and 7.2 at 7.0 eV.", "Spin–orbit coupling, which is left out, narrows the least direct gap by 0.16 eV, and may move the onsets by as much."]}, "run_times": {"this_property": ["HSE06 single point with band energies (10 atoms, 3×3×3 k-mesh, bands at 7 k-points): 29 s on 16 vCPUs (Intel Xeon).", "r²SCAN+rVV10 single point with independent-particle optics (10 atoms, 60 k-points, 133 bands, k·p interpolation between the k-points): 68 s on 4 vCPUs (AMD EPYC).", "r²SCAN+rVV10 single point with independent-particle optics (10 atoms, 60 k-points, 1 k-point for the optics, 40 empty bands): 1.7 min on 4 vCPUs (Intel Xeon).", "Together these used 19 vCPU-minutes."]}}